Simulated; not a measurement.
{"formula": "SrAg2BiSb", "space_group": "P4/nmm", "property": "optical response and colour of a metal", "method": {"name": "r²SCAN+rVV10", "program": "dft", "known_error": "In our tests on 21 metals, its reflectance near 633 nm missed the measured one by 4 percentage points in the median, but by 19 to 28 in copper, TiN and AuAl₂, and in an earlier test by 38 in VN."}, "notes": ["The spectrum is that of independent particles, without local fields or spin–orbit coupling. The free electrons' damping isn't calculated, but taken as 0.1 eV. The transitions between bands are smeared by 0.1 eV, and their lifetimes, which would smooth peaks and dips, are left out.", "A reflectance is a flat surface's at normal incidence, and the colour is that of its mirror reflection in daylight. They and ε are means over polarisations. The film is free-standing and has that mean ε, and the sunlight is AM1.5G. The sphere is far smaller than the wavelength, and a value for a range is a mean over photon energy. The dip is the lowest clear local minimum from 390 to 750 nm, and its place is only rough.", "r²SCAN+rVV10 puts the filled d bands of Ag too high, so any transitions from them begin too low, in a true metal by some tenths of an eV.", "The lowest plasmon is taken as the first energy at which ε₁ rises through zero with an ε₂ under 2, or under 5 if that zero is sharp. The strongest peak of energy loss can lie far higher. Over 8 eV ε₁ often grazes zero, so the plasmon can be many eV wide, and another zero could have counted. Its energy hasn't been tested against measurement."], "values": {"unscreened_plasma_energy_of_free_electrons_eV": 4.34, "least_unscreened_plasma_energy_over_polarisations_eV": 1.22, "polarisation_of_plasmon_and_onset": "across c", "lowest_plasmon_eV": 11.57, "interband_onset_eV": null, "reflectance_percent": {"450 nm": 46, "550 nm": 39, "633 nm": 38, "650 nm": 37}, "permittivity_at_633_nm": {"ε1": 11, "ε2": 12}, "dip_in_reflectance": {"wavelength_nm": 690, "reflectance_percent": 34}, "interband_ε2": {"0.5 eV": 12, "0.75 eV": 25, "1 eV": 13, "1.25 eV": 7.4, "1.5 eV": 6.0, "2 eV": 13, "3 eV": 17, "5 eV": 6.0}, "colour_CIELAB": {"L*": 69, "a*": 1, "b*": -8, "C*": 8}, "sunlight_absorbed_by_an_opaque_piece_percent": 49, "daylight_through_a_10_nm_film_percent": 30, "width_of_hyperbolic_range_eV": 0.65, "absorption_of_a_small_sphere_in_water_um2_per_um3": {"400 to 700 nm": 13, "700 to 1350 nm": 10}, "mean_interband_ε2_from_800_to_2500_nm": 13}, "structure": {"origin_choice": 2, "cell": {"a": 4.7, "c": 12.112}, "sites": [["Sr", "2c", 0.25, 0.25, 0.228], ["Ag", "2a", 0.75, 0.25, 0], ["Ag", "2c", 0.25, 0.25, 0.648], ["Bi", "2b", 0.75, 0.25, 0.5], ["Sb", "2c", 0.25, 0.25, 0.8675]], "relaxed_in": "r²SCAN+rVV10", "starting_structure": "a calculated one from the Open Quantum Materials Database"}, "ground_state": {"method": "r²SCAN+rVV10", "program": "dft", "energy_above_hull_meV_per_atom": 55, "magnetic_order": "none"}, "notes_on_the_results": {"notes": ["The free electrons' plasma energy is 4.34 eV (5.2 across c and 1.2 along c). The plasmon is given for light polarised across c, where the crystal conducts best. That polarisation's ε₁ first rises through zero at 1.72 eV, but with an ε₂ of 5.1 that is too damped to count as a plasmon. The lowest zero that is sharp, or has little loss, is the plasmon at 11.57 eV.", "Up to 8 eV, the mean ε₂ of the transitions between bands has local peaks of 25 at 0.8 eV and 17 at 3.0 eV. For light polarised across c, the ε₂ of the transitions between bands is already over 1 at 0.3 eV, the lowest energy that is looked at, so no onset is given. A clear window, in which it stays under 1 just above the plasmon, is looked for only where the plasmon lies under 5 eV.", "At 633 nm, by axis, ε is 3.3 + 7.3i across c and 26 + 21i along c. Depending on the polarisation, it reflects 31% across c and 52% along c, a contrast of 21 points.", "Between 0.5 and 5 eV, a small sphere of it in water absorbs with its most prominent peak at 1.61 eV, where its cross-section for each volume is 22 μm² per μm³ and ε is −2.9 + 5.3i for the polarisation that absorbs most. By 5 eV that cross-section has risen further, to 85. The sphere's plasmon needs ε₁ near −3.5 and a small ε₂.", "From 0.83 eV to 1.48 eV the crystal is hyperbolic: ε₁ is negative for one polarisation and positive for another, and in both larger in size than ε₂. The loss matters least at 1.12 eV, where ε is −19 + 12i across c and 14 + 6.2i along c. Its lower end is set by the negative ε₁, and just beyond it ε is −33 + 34i across c. Its upper end is set by the negative ε₁, and just beyond it ε is −6.1 + 6.1i across c. The next widest such range is from 0.34 to 0.59 eV."]}, "run_times": {"this_property": ["r²SCAN+rVV10 single point with independent-particle optics (10 atoms, 256 k-points, 128-point k-mesh for the optics, 164 bands, k·p interpolation between the k-points): 1.7 min on 4 vCPUs (AMD EPYC)."]}}